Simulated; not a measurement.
{"formula": "BaLaCuSeS2", "space_group": "Cmcm", "property": "lattice thermal conductivity", "of": {"temperature_K": 300}, "method": {"name": "harmonic phonons by finite displacements in r²SCAN+rVV10", "program": "Our DFT code for the forces and phonopy 4.13 for the interpolation, with our own scripts for the force constants and sums", "known_error": "In our tests of r²SCAN, 11 of 136 crystals with a measured structure had an imaginary mode, and in 7 crystals whose lowest mode was at 20i to 73i cm⁻¹, VASP's lay within 9 cm⁻¹ of it."}, "notes": ["Wavevectors q are in the reciprocal axes of the conventional cell. After ≡ comes the shortest equivalent one.", "The remaining notes are on the crystal's structure and ground state.", "r²SCAN+rVV10 puts Cu's and Ag's filled d levels too high, so such a compound's gap is typically 0.6 to 1.1 eV too narrow, and can close."], "values": {"conductivity_W_per_m_K": null}, "structure": {"cell": {"a": 4.173, "b": 13.638, "c": 11.053}, "sites": [["Ba", "4c", 0, 0.2444, 0.25], ["La", "4a", 0, 0, 0], ["Cu", "4c", 0, 0.5321, 0.25], ["Se", "4c", 0, 0.9252, 0.25], ["S", "8f", 0, 0.3683, 0.5791]], "relaxed_in": "r²SCAN+rVV10", "starting_structure": "a calculated one from the Open Quantum Materials Database"}, "ground_state": {"method": "r²SCAN+rVV10", "program": "our DFT code", "energy_above_hull_meV_per_atom": 27, "magnetic_order": "none"}, "notes_on_the_results": {"notes": ["No conductivity was calculated, since the Boltzmann equation needs every phonon to be real.", "There are imaginary modes at 1 of the 6 wavevectors that were calculated. The lowest calculated mode is 30i cm⁻¹ at the zone-boundary point q = (1, 0, 0) ≡ (0, 1, 0). It has 50% of its kinetic energy on Ba, 24% on La and 16% on S, and moves the atoms mostly along c. Ba moves furthest. So the crystal would distort at 0 K, unless zero-point motion prevents it. Heat can make such a structure stable, which harmonic phonons can't show."]}, "run_times": {"this_property": ["Our DFT code, r²SCAN+rVV10 single point (12 atoms, 96 k-points): 31 s on 4 vCPUs (AMD EPYC).", "Our DFT code, r²SCAN+rVV10 single point, 55 runs: from 11 s (12 atoms, 96 k-points) to 45 s (24 atoms, 48 k-points) on 16 vCPUs, summing to 23 min.", "Our DFT code, r²SCAN DFPT permittivity and Born charges with their ground state (12 atoms, 81 k-points, further k-points of its own for the field's response): 33 s on 16 vCPUs (AMD EPYC).", "phonopy, phonon spectrum and thermal properties from given force constants (12 atoms): 3 s on 4 vCPUs (AMD EPYC).", "phonopy, phonon density of states from given force constants (12 atoms): 2 s on 4 vCPUs (AMD EPYC).", "Together these used 6.3 vCPU-hours."]}}